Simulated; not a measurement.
{"formula": "TaI2Cl3", "space_group": "P-1", "property": "point defect", "of": {"defect": "O on Cl's site", "site": ["Cl", "2i", 0.0983, 0.783, 0.6057]}, "method": {"name": "HSE06 supercell at one k-point, with the atoms held where r²SCAN+rVV10 left them after a search in PBEsol, and corrected for its size", "program": "VASP 6.6.1, with our DFT code for the band gap and the permittivities, and pydefect 0.10.1 for the correction", "known_error": "Only two deep acceptors' levels were checked, which were 0.06 and 0.13 eV deeper than measured; it binds localised holes less deeply than our study in r²SCAN, by up to 2 eV in the widest gaps."}, "notes": ["Only the nearest neighbours are listed, so longer bonds may be left out.", "The remaining notes are on the crystal's structure and ground state.", "With spin–orbit coupling a gap in r²SCAN+rVV10 is usually too narrow, so it needn't be nearer the real one than the gap without."], "caution": "Some of these results are doubtful; see the notes after them.", "structure": {"cell": {"a": 6.223, "b": 6.971, "c": 10.429, "alpha": 109.41, "beta": 91.84, "gamma": 112.48}, "sites": [["Ta", "2i", 0.1092, 0.2384, 0.2195], ["I", "2i", 0.2911, 0.1741, 0.9622], ["I", "2i", 0.4962, 0.6072, 0.3456], ["Cl", "2i", 0.0983, 0.783, 0.6057], ["Cl", "2i", 0.0779, 0.5803, 0.8567], ["Cl", "2i", 0.2706, 0.0045, 0.2522]], "relaxed_in": "r²SCAN+rVV10", "starting_structure": "a calculated one from the Open Quantum Materials Database"}, "values": {"host_band_gap_eV": 2.44, "stable_charges": [1, 0, -1], "transition_levels": [{"charges": "+1/0", "above_valence_band_eV": 0.67, "below_conduction_band_eV": 1.78}, {"charges": "0/-1", "above_valence_band_eV": 0.87, "below_conduction_band_eV": 1.58}]}, "ground_state": {"method": "r²SCAN+rVV10", "program": "our DFT code", "energy_above_hull_meV_per_atom": 15, "magnetic_order": "none"}, "notes_on_the_results": {"notes": ["Charges from +1 to −1 were calculated, in a supercell of 48 atoms whose images lie 12.0 Å apart. There, at one mean-value k-point, away from Γ, VASP relaxed twelve defect structures with PBEsol, and then, with r²SCAN+rVV10, the best at each charge that the defect held. A relaxation stops, often at its first step in the second functional, once it is predicted to gain under 4 meV more in the first or 8 meV in the second, and that gain is counted. One that runs out of steps may have up to 50 meV left. The size correction (after Kumagai and Oba) uses a static permittivity of 4.9 to 8.1 by axis. Of three sites it is on the one that is lowest at a charge of −1, by 0.47 and 0.51 eV in PBEsol. Its other charges were started only there, and on another site its levels may differ.", "VASP then ran HSE06 on four of the defect's structures and on the perfect cell, with the atoms held. Those are the states that were stable in r²SCAN or might become so, and the hybrid hasn't tested any other charge. The valence-band top is the perfect cell's highest level, moved by r²SCAN's step from its k-point to the true top, and the gap of 2.4 eV is HSE06's by our DFT code. These values leave out spin–orbit coupling, which narrows the ground state's gap by 0.23 eV.", "As the Fermi level rises through the gap, the defect's charge goes from +1 to 0, then −1. (+1/0) lies 0.67 eV above the valence-band top and 1.78 eV below the conduction-band bottom. (0/−1) lies 0.87 eV above the valence-band top and 1.58 eV below the conduction-band bottom.", "Counting from the valence-band top, the study from r²SCAN+rVV10's energies, in the same gap, has (+1/0) unsettled at 0.21 eV; (0/−1) at 1.13 eV. That study's energy at a charge of 0 isn't plain r²SCAN's, whose self-interaction tends to spread a carrier. The trapped hole's energy is taken from its orbital, as calculated in the same structure without that carrier.", "At a charge of −1, it has 1 Ta at 1.73 Å, where Cl had 1 Ta at 2.28 Å. At a charge of 0, with one unpaired electron and 87% of the atoms' spin on two I, it has 1 Ta at 1.72 Å, where Cl had 1 Ta at 2.28 Å, and two I have formed a bond of 3.26 Å. At a charge of +1, it has 1 Ta at 1.71 Å, where Cl had 1 Ta at 2.28 Å, and lies 0.7 Å off the site, and one I atom has moved 1.4 Å towards the defect's site, and two I have formed a bond of 2.73 Å.", "At a charge of −1, HSE06 leaves a force of 1.0 eV/Å, net of any in the perfect cell, on an atom, so that state might gain up to some tenths of an eV by relaxing. With self-interaction taken out, the study in r²SCAN traps a hole 1.13 eV from the valence-band top, at a charge of 0. Methods can differ by half an eV or more on such a carrier, even on one structure.", "At a charge of +1 at least one starting structure didn't settle, or rearranged the whole cell, and is left out.", "The charge 0 is stable by only 0.10 eV, which is within this method's error, so it may not be stable at all. In the study in r²SCAN, the last hole at a charge of +1 is bound hardly more deeply, if at all, than one that traps itself in the perfect crystal, which gains 0.36 eV with its self-interaction avoided. So it may belong or pass to the host, and that charge may not be stable. HSE06 often makes so wide a gap too narrow, by a few tenths of an eV or, in the widest, by over 2 eV, so levels may lie further from one edge or both than is given, and one just inside the true gap may be missed.", "The remaining notes are on the crystal's structure and ground state.", "The crystal's relaxation moved far from the starting structure.", "In our tests on crystals of molecules, so narrow a gap in r²SCAN+rVV10 was typically 25 to 40% narrower than HSE06's."]}, "run_times": {"this_property": ["Our DFT code, r²SCAN single point (12 atoms, 24 k-points): 11 s on 4 vCPUs (Intel Xeon).", "Our DFT code, r²SCAN single point (12 atoms, 120 k-points): 15 s on 16 vCPUs (Intel Xeon).", "Our DFT code, r²SCAN single point with band energies, 2 runs (12 atoms, 24 k-points): 10 s (bands at 38 k-points) and 11 s (bands at 77 k-points) on 16 vCPUs (Intel Xeon).", "Our DFT code, r²SCAN single point with band energies, 2 runs (12 atoms): 17 s (24 k-points, bands at 15 k-points) and 36 s (60 k-points, bands at 4 k-points) on 4 vCPUs (Intel Xeon).", "Our DFT code, HSE06 single point with band energies (12 atoms, 24 k-points, bands at 3 k-points): 4.4 min on 16 vCPUs (Intel Xeon).", "Our DFT code, r²SCAN DFPT Γ-point phonons, permittivity and Born charges with their ground state (12 atoms, 48 k-points, further k-points of its own for the field's response): 78 s on 16 vCPUs (Intel Xeon).", "pydefect, finite-size charge corrections, 22 runs: 1 to 3 s each on 4 vCPUs, summing to 45 s.", "Its runs, timed or not, include those on the perfect crystal, and the semilocal search for the defect's structures."]}}